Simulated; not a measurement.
{"formula": "Ti2O", "space_group": "P-3m1", "property": "dilute substitutional solute", "of": {"solute": "Co"}, "method": {"name": "r²SCAN supercell, relaxed in a fixed cell and corrected for its strain", "program": "dft", "known_error": "In pure non-magnetic metals, plain r²SCAN missed 22 measured heats of solution by 0.13 eV on average and up to 0.5, 32 changes of volume by 0.6 Å³ and up to 3.8, with transition metals' the worst, and 18 bindings with a vacancy by 0.07 eV and up to 0.2, and all three heats at saturation were 0.3 to 0.7 eV too high; no compound was checked."}, "notes": ["One atom of Co took the place of one of Ti or O in a supercell of 72 atoms that repeats every 9.6 Å, and the atoms were relaxed in the fixed cell. Each of two unlike sites was calculated.", "No site between the atoms was calculated. Each relaxation kept its starting symmetry, so a lower form with less would have been missed. Zero-point motion and the entropy of vibrations are left out.", "The remaining notes are on the crystal's structure and ground state.", "A real form can lie above another if it is made at high pressure or temperature. DFT can also misrank two forms, as r²SCAN puts rutile above anatase, and hcp Co above bcc."], "caution": "The crystal's structure or ground state is in some doubt; see the notes after the results.", "values": {"replaces": "Ti", "heat_of_solution_from_its_element_eV": 1.95, "chemical_potential_of_the_replaced_atom_for_that_heat_from_its_element_eV": -0.33, "heat_of_solution_at_saturation_eV": 2.44, "change_of_volume_Å3_per_solute_atom": -2.0, "solute_moment_μB": 2.0}, "structure": {"cell": {"a": 2.952, "c": 4.813}, "sites": [["Ti", "2d", "1/3", "2/3", 0.2688], ["O", "1a", 0, 0, 0]], "relaxed_in": "r²SCAN", "starting_structure": "a calculated one from the Materials Project"}, "ground_state": {"method": "r²SCAN", "program": "dft", "energy_above_hull_meV_per_atom": 6, "magnetic_order": "none"}, "notes_on_the_results": {"notes": ["Its heat of solution on Ti is 1.95 eV, counted from ferromagnetic fcc Co (space group Fm-3m, lower in r²SCAN than its usual form). That is for the growth of the host that favours the solute most, with a chemical potential, counted from the element at 0 K, of −0.33 eV for Ti, in equilibrium with solid TiO from the Materials Project. It would be 2.79 eV on O, in the growth that favours each. So those differences aren't site preferences. In a growth in which the host is poorest in Ti, the Co prefers the site of Ti to that of O by 1.13 eV. In a growth in which the host is poorest in O, the Co prefers the site of Ti to that of O by 0.69 eV. At saturation the heat on Ti is 2.44 eV, with chemical potentials, counted from the elements at 0 K, of −0.48 eV for Co and −0.33 eV for Ti, in equilibrium with solid TiO from the Materials Project and solid TiCo from the Materials Project. The higher that is, the less dissolves. r²SCAN puts the magnetic metal Co too low in energy beside many of its compounds, so a heat that is counted from it may be some tenths of an eV too high, above all where the solute loses its moment.", "Relaxing moves the nearest atoms: 3 O by 0.07 Å outwards on average. By the cell's stress and the host's bulk modulus, each atom of Co would shrink the crystal by 2.0 Å³, or 16% of a mean atom's volume. The Co has a moment of 2.02 μB. A real solute's may fluctuate or be screened, which this calculation can't show, and its size and heat depend on it. The cell has a net moment of 3.14 μB, along the solute's. The host's largest moments, up to 0.11 μB, are on 3 Ti at 2.8 Å from the solute's site.", "The remaining notes are on the crystal's structure and ground state.", "The crystal lies 6 meV per atom above another structure of this formula, one built by analogy with a form of Ti₆O₂N, in space group Pnnm."]}, "run_times": {"this_property": ["Choice of a supercell: 3 s on 16 vCPUs (AMD EPYC).", "r²SCAN single point, 3 runs (3 atoms, 4,608 k-points): 8 to 10 s each on 4 vCPUs (AMD EPYC), summing to 28 s.", "r²SCAN single point, 4 runs (72 atoms): from 64 s (3×3×3 k-mesh, spin-polarised) to 7.3 min (192 k-points, spin-polarised) on 16 vCPUs (AMD EPYC), summing to 14 min.", "r²SCAN relaxation in a fixed cell, 7 runs (72 atoms, 3×3×3 k-mesh): from 30 s (4 steps) to 3.1 min (6 steps) on 16 vCPUs (AMD EPYC), summing to 12 min.", "Together these used 6.9 vCPU-hours.", "Its runs, timed or not, include those on the perfect crystal, but not any shared ones behind its elements' energies and its competing phases."]}}